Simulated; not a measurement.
{"formula": "Ag2MgMnO4", "space_group": "P2/m", "property": "lattice thermal conductivity", "of": {"temperature_K": 600}, "method": {"name": "the phonons' Boltzmann equation with three-phonon, four-phonon and isotope scattering but none by spins, and wave-like tunnelling between branches, on forces from r²SCAN+U", "program": "The DFT code, phono3py 4.13 and FourPhonon 1.3, with our own scripts for the force constants", "known_error": "In our test of r²SCAN near 300 K on 44 crystals that are bonded in three dimensions, it lay typically 13% above single crystals' measured values and 50% above polycrystals', and one in ten was off by a factor of 2. None of those was a metal or a magnet, or held hydrogen."}, "notes": ["The conductivity is a mean over directions, for the perfect lattice as it is at 0 K, whether or not that survives to this temperature.", "The force constants were fitted to the forces in 86 randomly displaced supercells, with Born charges found by perturbation theory with PBEsol+U, on the crystal as relaxed in that, with a U of 3.9 eV on Mn.", "The forces are those of the antiferromagnetic state that was calculated, at 0 K. Heat that the spins carry is left out, and so is their scattering of phonons. That scattering would lower the lattice's part, above all where the spins are disordered. In our test at 300 K, MnF₂, MnO and MnTe, and NiO and Fe₂O₃ with a U, came out at 0.7 to 1.4 times their measured conductivities, but Cr₂O₃ at 3.4 times.", "The strongest bonds set the cubic forces' share, which says little of a loosely held atom.", "The carriers' medians are weighted by the heat that each mode carries, and that of the free path needn't be the product of the other two. These medians follow whichever modes still carry the heat, so more scattering can raise them.", "Branches are counted from the lowest at each wavevector.", "The phonons' mesh has 1,071 wavevectors, and a listed mode's share of the heat is that of all its equivalent wavevectors together. The modes nearest Γ also stand for the longer waves that the mesh misses, so their shares, and those of the lowest frequencies, depend on the mesh. The four-phonon rates are sampled at random, so the lifetime and share of a mode that is scattered mostly that way can be far off.", "Tunnelling between branches is in the conductivity, and is left out of the shares of the heat and of the medians.", "The crystal is taken as perfectly ordered, and any mixing of its elements on one kind of site, as in a solid solution, would usually lower the conductivity, and greatly if their masses differ widely.", "An element's sites are numbered in the order in which the structure lists them.", "The heat capacity and the diffusivity too are the vibrations' alone.", "Wavevectors q are in the reciprocal axes of the conventional cell.", "The remaining notes are on the crystal's structure and ground state.", "In our tests on oxides, the gap in r²SCAN with a U missed measured ones by 0.5 eV on average, and was about as often too wide as too narrow.", "r²SCAN+U can choose the wrong magnetic order, or give one to a crystal that really has none."], "values": {"conductivity_W_per_m_K": 11, "conductivity_by_axis_W_per_m_K": {"a": 7.1, "b": 13, "c": 13}, "principal_conductivities_W_per_m_K": [7.1, 13, 13], "isotopically_pure_conductivity_W_per_m_K": 11, "conductivity_in_100_nm_grains_W_per_m_K": 8.0, "conductivity_by_axis_within_one_100_nm_grain_W_per_m_K": {"a": 6.1, "b": 11, "c": 7.2}, "frequency_below_which_heat_is_carried_in_100_nm_grains_cm-1": {"50%": 146, "90%": 355}, "percent_of_heat_by_the_lowest_three_branches_in_100_nm_grains": 33, "lattice_thermal_diffusivity_mm2_per_s": 3.4, "isochoric_heat_capacity_MJ_per_m3_K": 3.25, "heat_carriers": {"median_free_path_nm": 15, "median_speed_km_per_s": 3.9, "median_lifetime_ps": 4.1, "percent_of_heat_capacity_that_carries_half_the_heat": 2.6}, "frequency_below_which_heat_is_carried_cm-1": {"50%": 95, "90%": 315}, "percent_of_heat_by_frequency_cm-1": {"0 to 50": 25, "50 to 100": 27, "100 to 150": 12, "150 to 200": 10, "200 to 250": 7, "250 to 300": 8, "300 to 350": 4, "350 to 400": 3, "over 400": 5}, "percent_of_heat_by_branch": {"1": 23, "2": 12, "3": 13, "4": 3, "5": 5, "6": 5, "7 to 24": 38}, "modes_that_carry_the_most_heat": [{"branch": 1, "at": "q = (1/9, 1/17, 0)", "equivalent_wavevectors": 4, "frequency_cm-1": 23, "speed_km_per_s": 5.4, "lifetime_ps": 67, "percent_of_heat": 4.7}, {"branch": 1, "at": "q = (1/9, 0, 0)", "equivalent_wavevectors": 2, "frequency_cm-1": 20, "speed_km_per_s": 6.0, "lifetime_ps": 82, "percent_of_heat": 4.3}, {"branch": 3, "at": "q = (0, 1/17, 1/7)", "equivalent_wavevectors": 4, "frequency_cm-1": 65, "speed_km_per_s": 7.5, "lifetime_ps": 21, "percent_of_heat": 2.9}, {"branch": 3, "at": "q = (0, 0, 1/7)", "equivalent_wavevectors": 2, "frequency_cm-1": 64, "speed_km_per_s": 8.1, "lifetime_ps": 26, "percent_of_heat": 2.6}, {"branch": 3, "at": "q = (1/9, 0, −1/7)", "equivalent_wavevectors": 2, "frequency_cm-1": 51, "speed_km_per_s": 6.7, "lifetime_ps": 32, "percent_of_heat": 2.2}, {"branch": 1, "at": "q = (1/9, 2/17, 0)", "equivalent_wavevectors": 4, "frequency_cm-1": 31, "speed_km_per_s": 4.2, "lifetime_ps": 36, "percent_of_heat": 1.2}, {"branch": 1, "at": "q = (0, 1/17, 0)", "equivalent_wavevectors": 2, "frequency_cm-1": 10, "speed_km_per_s": 1.7, "lifetime_ps": 320, "percent_of_heat": 1.1}, {"branch": 1, "at": "q = (2/9, 1/17, −1/7)", "equivalent_wavevectors": 4, "frequency_cm-1": 40, "speed_km_per_s": 5.0, "lifetime_ps": 22, "percent_of_heat": 1.1}], "heat_capacity_weighted_anharmonic_linewidth_percent_of_frequency": 2.1, "cubic_forces_at_classical_thermal_displacements_percent_of_harmonic": 23, "four_phonon_percent_of_heat_carrying_phonons_scattering": 21, "tunnelling_percent_of_conductivity": 4}, "structure": {"cell": {"a": 5.199, "b": 2.969, "c": 6.406, "beta": 106.51}, "sites": [["Ag", "1a", 0, 0, 0], ["Ag", "1e", 0.5, 0.5, 0], ["Mg", "1f", 0, 0.5, 0.5], ["Mn", "1g", 0.5, 0, 0.5], ["O", "2m", 0.1333, 0, 0.338], ["O", "2n", 0.4085, 0.5, 0.661]], "relaxed_in": "r²SCAN+U (U = 1.7 eV on Mn)", "starting_structure": "a calculated one, made by putting other elements into a structure from the Materials Project or the Crystallography Open Database and relaxing it with the learned potential PET-OMat"}, "ground_state": {"method": "r²SCAN+U", "program": "dft", "energy_above_hull_meV_per_atom": 0, "magnetic_order": "antiferromagnetic"}, "notes_on_the_results": {"notes": ["The direction of the lowest principal value lies along a.", "The conductivity would be 60% higher without four-phonon scattering, and 2% lower in the relaxation-time approximation. The rise without four-phonon scattering is more than those collisions' share suggests, partly since it rests on modes with little other scattering, which are sampled coarsely.", "Our own correction for the longest sound waves, which phono3py's mesh samples poorly, gives 9% of the conductivity.", "The grains' walls are taken to scatter every phonon. The conductivity in grains includes 0.40 W/(m K) of tunnelling, which was calculated again with the walls' scattering added to the modes' widths. The values by axis within one grain include tunnelling.", "Tunnelling isn't calculated again for the mean values without four-phonon scattering and with one isotope of each element, but is held at 0.39 W/(m K).", "By the fitted force constants, the lowest optical mode at Γ is 82 cm⁻¹, moving the atoms mostly along b, with 96% of its kinetic energy on Ag (63% on Ag2 and 33% on Ag1); and the lowest mode of the waves that double the cell, at q = (0, 0, 1/2), is 41 cm⁻¹, moving the atoms mostly along b, with 43% of its kinetic energy on O (22% on O1 and 21% on O2), 40% on Mn and 17% on Mg. A mode can be low because its atoms are heavy, so these shares needn't show which atom is held most loosely.", "A separate calculation of its harmonic spectrum, by frozen waves, found no imaginary mode at its own wavevectors."]}, "run_times": {"this_property": ["Drawing of randomly displaced supercells: 2 s on 4 vCPUs (AMD EPYC).", "r²SCAN+U single point, 90 runs (spin-polarised): from 18 s (48 atoms, 12 k-points) to 1.9 min (80 atoms, 16 k-points) on 16 vCPUs (AMD EPYC), summing to 61 min.", "PBEsol+U single point, 7 runs (16 atoms, spin-polarised): from 7 s (30 k-points, light settings) to 14 s (48 k-points) on 4 vCPUs (AMD EPYC), summing to 64 s.", "PBEsol+U single point, 2 runs (16 atoms, spin-polarised): 15 s (192 k-points) and 17 s (240 k-points) on 16 vCPUs (AMD EPYC).", "PBEsol+U relaxation (16 atoms, 100 k-points, spin-polarised, 6 steps): 14 s on 16 vCPUs (AMD EPYC).", "PBEsol+U search for the lowest filling of the orbitals (16 atoms, 18 k-points, spin-polarised, light settings): 5 s on 4 vCPUs (AMD EPYC).", "PBEsol+U single point with band energies, 3 runs (16 atoms, 192 k-points, spin-polarised): from 15 s (bands at 45 k-points) to 32 s (bands at 195 k-points) on 16 vCPUs (AMD EPYC), summing to 63 s.", "PBEsol+U DFPT permittivity and Born charges with their ground state (16 atoms, 120 k-points, further k-points of its own for the field's response, spin-polarised): 2.0 min on 16 vCPUs (AMD EPYC).", "phono3py and FourPhonon, phonon Boltzmann transport with three-phonon scattering and randomly sampled four-phonon processes, after a fit of force constants to given forces (8 atoms, 1,071 three-phonon q-points): 5.5 min on 16 vCPUs (AMD EPYC).", "Together these used 19 vCPU-hours."]}}